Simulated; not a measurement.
{"formula": "TaRu7", "space_group": "P-6m2", "property": "a calculation that gave no result", "of": {"calculation": "a search for hops corrected by DFT", "settings": {"ion": "Ru", "by": "interstitial", "directions": 1}}, "method": {"name": "a search for hops corrected by DFT, for the crystal as relaxed in r²SCAN", "program": "UPET 0.3.1, and the DFT code"}, "structure": {"cell": {"a": 5.467, "c": 4.331}, "sites": [["Ta", "1a", 0, 0, 0], ["Ru", "1d", "1/3", "2/3", 0.5], ["Ru", "3j", 0.4965, 0.5035, 0], ["Ru", "3k", 0.8284, 0.1716, 0.5]], "relaxed_in": "r²SCAN", "starting_structure": "an ordered model of a disordered alloy, made by putting other elements into a structure from the Materials Project or the Crystallography Open Database and relaxing it with the learned potential PET-OMat"}, "ground_state": {"method": "r²SCAN", "program": "dft", "energy_above_hull_meV_per_atom": 39, "magnetic_order": "none"}, "notes_on_the_results": {"notes": ["No barrier is given for interstitial Ru, since DFT didn't settle the saddle in 10 steps from the learned potential's structure. The search ran in the learned potential PET-MAD, in a supercell of 48 atoms that repeats every 8.7 Å, with the crystal's lattice held. The interstitial is neutral, since the crystal is a metal. As the potential relaxes it in this supercell, without DFT, the interstitial can rest in several forms. Form A is a pair of Ru atoms 2.19 Å apart that share one Ru2 site. Form B, which is 0.46 eV higher, is a pair of Ru atoms 2.20 Å apart that share one Ru2 site. Form C, which is 0.48 eV higher, is a pair of Ru atoms 2.17 Å apart that share one Ru1 site. Form D, which is 0.74 eV higher, is at (0.07, 0.14, 0.35), with 3 Ru at 2.19 to 2.48 Å and 1 Ta at 2.29 Å. In r²SCAN, form C is the lowest, and form B is 0.01 eV higher and form A is 0.15 eV higher. Energies are counted from the interstitial's lowest form, and the potential's values, in the same supercell, are in brackets. Those values, all of the potential's other figures below and the lengths of the hops come from structures that the potential relaxed and DFT didn't. The potential's figures are counted from its own lowest form, which it puts 0.48 eV below the one that is lowest in r²SCAN. The interstitial's hops calculated in r²SCAN are one from form C to form A, in which 3 atoms move together, by 1.08, 0.97 and 0.81 Å, with its saddle at 0.00 eV (0.49); one from form B to form B, in which the interstitial only turns in place, 2 atoms moving by 1.45 and 1.45 Å, at 0.33 eV (0.51); one from form C to form B, in which 3 atoms move together, by 1.85, 1.15 and 1.08 Å, at 1.81 eV (0.51). DFT's steps broke off before they had settled the saddle at 0.33 eV and the saddle at 1.81 eV, so each of those energies is only the last step's, and is no result. The potential's own energies, on structures that it relaxed and DFT didn't, give 0.49 eV in this supercell. Taken as they stand, DFT's give a path along c at 0.15 eV. That figure comes from a run that broke down, so it is no result. The potential's own figures are also in doubt, since the interstitial's forms shift against each other by 0.30 eV between supercells of 48 and 288 atoms. Within one search, any second potential only recalculates the energies, with no atom moved, and its figures aren't given here."]}, "run_times": {"this_calculation": ["The learned potential PET-MAD, relaxations and nudged elastic bands for an interstitial's hops, then single points of the smaller cell in PET-OMat (49 atoms, at least 18 paths, minima and saddles relaxed again with 289 atoms): 22 min on 16 vCPUs (AMD EPYC).", "The learned potential PET-MAD, finite-difference Hessian to precondition DFT's steps, 6 runs (49 atoms): 27 to 58 s each on 4 vCPUs, summing to 3.8 min.", "r²SCAN single point, 31 runs (49 atoms, 5×5×5 k-mesh): 1.7 to 8.6 min each on 16 vCPUs, summing to 95 min.", "Together these used 31 vCPU-hours."]}}